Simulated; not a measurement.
{"material": "amorphous Si₆₈Ca₃₂ oxynitride with 23% N", "nominal_atomic_percent": {"Ca": 12.77, "N": 13.82, "O": 46.28, "Si": 27.13}, "how_its_cells_were_made": "The learned potential PET-MAD-S 1.6 cooled 6 melts of about 102 atoms (starting temperature 3700 to 4400 K) at 81 to 96 K/ps, with its pressure corrected to DFT's, to 45% of their starting temperature, and then to 300 K in a few ps. VASP, in r²SCAN+rVV10 without spin, then relaxed each glass's atoms and volume at 0 K. Springs kept the hot anions from pairing. So fast a quench leaves more disorder than a real glass has, and the composition may really crystallise or unmix.", "cell": "Number 1 of 6. One cell's values scatter about the glass's.", "atoms_in_the_cell": {"Ca": 13, "N": 14, "O": 46, "Si": 27}, "structure": {"method": "A learned potential's quench, last relaxed in r²SCAN+rVV10 by our DFT code.", "cubic_cell_side_angstrom": 10.943, "positions_angstrom": {"Ca": [[3.23, 10.44, 8.75], [0.82, 3.09, 5.3], [6.56, 9.09, 10.05], [3.33, 8.91, 1.84], [0.77, 5.64, 1.23], [5.53, 3.27, 3.44], [10.78, 9.47, 10.69], [9.33, 0.48, 4.3], [3.68, 2.07, 6.35], [6.52, 1.58, 8.78], [8.11, 5.5, 9.78], [10.02, 2.0, 1.52], [4.31, 5.63, 7.72]], "N": [[1.37, 2.72, 1.74], [8.96, 5.28, 3.25], [7.24, 3.54, 1.86], [2.8, 9.8, 4.14], [8.01, 2.75, 7.27], [7.17, 0.79, 3.46], [9.62, 10.28, 2.03], [0.75, 9.44, 5.89], [6.69, 8.91, 7.17], [2.22, 7.14, 4.91], [9.68, 5.1, 8.18], [5.17, 2.57, 0.01], [3.87, 8.71, 6.66], [9.81, 4.37, 5.81]], "O": [[2.47, 4.57, 6.11], [4.59, 7.94, 4.01], [2.65, 3.53, 10.47], [2.14, 9.09, 10.09], [1.69, 1.07, 5.72], [6.49, 6.55, 8.48], [8.66, 8.59, 0.09], [10.74, 2.48, 7.66], [8.34, 8.08, 2.83], [7.81, 10.75, 8.76], [4.99, 0.53, 1.79], [4.99, 0.18, 7.44], [2.91, 1.0, 0.19], [5.08, 10.9, 10.13], [2.88, 6.69, 9.37], [7.33, 1.17, 0.72], [2.85, 6.63, 1.13], [9.43, 9.3, 7.3], [7.56, 3.3, 10.05], [7.93, 6.06, 1.17], [1.8, 4.71, 3.53], [0.35, 10.82, 8.36], [1.2, 9.47, 1.54], [7.87, 0.07, 5.99], [7.28, 3.94, 4.91], [0.67, 8.18, 8.25], [9.83, 4.18, 0.85], [4.24, 5.36, 4.35], [0.03, 8.3, 3.61], [5.54, 10.23, 5.1], [0.44, 7.11, 10.56], [0.48, 0.03, 3.7], [9.62, 2.68, 3.83], [3.82, 3.95, 1.84], [0.56, 1.76, 10.2], [5.78, 6.58, 5.98], [5.96, 1.9, 5.53], [5.41, 3.74, 7.06], [2.34, 1.62, 8.27], [4.82, 7.95, 10.93], [10.73, 6.88, 5.95], [8.29, 6.75, 6.43], [4.65, 5.26, 10.54], [6.89, 9.73, 1.52], [3.28, 2.62, 3.97], [6.46, 6.27, 3.38]], "Si": [[4.1, 3.88, 0.22], [6.63, 0.33, 1.98], [0.78, 1.49, 8.53], [2.63, 5.48, 4.79], [6.87, 7.2, 7.06], [5.31, 6.58, 4.43], [6.75, 3.21, 6.32], [1.6, 10.64, 4.9], [9.46, 3.58, 7.41], [9.68, 5.89, 6.68], [7.92, 6.55, 2.76], [3.83, 6.72, 10.81], [0.67, 7.9, 5.08], [6.58, 0.48, 4.97], [1.84, 2.25, 0.2], [6.89, 2.77, 0.44], [1.55, 7.69, 9.57], [3.37, 8.52, 5.05], [7.98, 10.03, 7.36], [8.44, 9.15, 1.57], [8.54, 4.57, 1.69], [0.15, 9.68, 2.69], [0.09, 9.46, 7.43], [2.54, 3.36, 2.76], [4.54, 0.98, 0.27], [5.2, 9.72, 6.64], [8.9, 4.03, 4.42]]}}, "density": {"method": "The volume that VASP's r²SCAN+rVV10 gave after the learned potential's quench.", "known_error": "It was 4% from the measured density (root mean square) in 45 oxide glasses and dense films.", "g_per_cm3": 2.8}, "thermal_conductivity": {"method": "Calculated by the harmonic theory of Allen and Feldman, in r²SCAN+rVV10 without spin, by our plane-wave PAW DFT code. That relaxed the cell's atoms again at its volume, to 0.003 eV/Å, and found its force constants by perturbation theory, at 500 eV and Γ. They were interpolated to 4×4×4 wavevectors, with the long-ranged forces of the Born charges. A mode's diffusivity sums its couplings to the others by the heat flux, and we gave that sum's delta function a Gaussian's standard deviation of 1.4 meV, which is four spacings of the lower half of the modes. The modes have Bose–Einstein statistics, and the structure is frozen at every temperature. Anharmonicity, the long free paths of sound waves, any electrons' heat and a film's interfaces are left out.", "known_error": "It usually reads low, and it failed its check on films. For about 55 bulk oxide glasses at room temperature, it gave a median 0.8 of the measured value, and 0.65 to 1.1 for eight in ten. About a quarter of those were measured as diffusivities, which we multiplied by our own heat capacities. For 19 oxide and nitride films the median was 0.8 too, but that range was 0.5 to 1.6, and it predicted the changes between one laboratory's films no better than assuming none. In–Zn and In–Ga–Zn oxides read 0.45 to 0.75, and no oxide of Hf or Zr could be checked. Other temperatures are nearly unchecked, and the cold values can be much lower still, as Si₃N₄'s was at 100 K.", "at_300_k_w_per_m_k": 0.86, "along_x_y_and_z_at_300_k_w_per_m_k": [0.926, 0.907, 0.745], "by_temperature_w_per_m_k": {"100 K": 0.435, "150 K": 0.605, "200 K": 0.719, "250 K": 0.8, "300 K": 0.86, "400 K": 0.94, "500 K": 0.989, "600 K": 1.02}}, "dielectric_response": {"method": "Perturbation theory in r²SCAN+rVV10 by our DFT code, on a shifted 2×2×2 mesh, with the ions' part from the harmonic modes at Γ. One soft mode can dominate that part in a cell.", "known_error": "These weren't themselves checked against measurements. In 356 oxide cells both constants were a median 2% above those of a method in VASP, whose static constant erred by about 25% against measured oxides. That one was 1.6 to 1.8 times too high for five of nine films with much La or Zr, and only 0.4 to 0.6 of the four highest measured constants, those of Nb₂O₅, SrTa₂O₆, LaLuO₃ and a bismuth borate.", "electronic_dielectric_constant": 2.89, "static_dielectric_constant": 10.3, "mean_born_charges_e": {"Ca": 2.41, "N": -2.11, "O": -1.83, "Si": 3.05}}, "run_times": ["r²SCAN+rVV10 relaxation, perturbation theory with a field and Allen–Feldman sums in our DFT code (100 atoms): 435 s on 16 vCPUs (AMD EPYC)."]}